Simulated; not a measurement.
{"formula": "CuC10N2H6Br6", "space_group": "P-1", "property": "band gap", "method": {"name": "HSE06, without phonons or spin–orbit coupling", "program": "dft", "known_error": "In our tests on 44 magnetic insulators of 3d metals, HSE06 missed the measured gap, mostly an edge of absorption, by 0.7 eV on average, and was usually too wide."}, "notes": ["The least direct gap is taken within one spin.", "Excitations within a partly filled d shell can absorb light far below this gap.", "Coordinates of k are in the reciprocal axes of the conventional cell.", "The remaining notes are on the crystal's structure and ground state.", "r²SCAN binds monovalent Cu in halides too weakly against divalent Cu and the metal, by 0.3 to 0.5 eV for each Cu atom in our tests against measurement. So it makes the real CuCl, CuBr and CuI unstable, and halides with less Cu too stable.", "r²SCAN+rVV10 can choose the wrong magnetic order, or give one to a crystal that really has none."], "caution": "The crystal's structure or ground state is in some doubt; see the notes after the results.", "structure": {"cell": {"a": 6.276, "b": 7.977, "c": 8.437, "alpha": 105.92, "beta": 94.64, "gamma": 103.35}, "sites": [["Cu", "1a", 0, 0, 0], ["C", "2i", 0.0617, 0.8048, 0.408], ["C", "2i", 0.0946, 0.89, 0.2861], ["C", "2i", 0.1469, 0.306, 0.5994], ["C", "2i", 0.2691, 0.2314, 0.8421], ["C", "2i", 0.3132, 0.3235, 0.7265], ["N", "2i", 0.0655, 0.1275, 0.8353], ["H", "2i", 0.1781, 0.3753, 0.5064], ["H", "2i", 0.1945, 0.8238, 0.5065], ["H", "2i", 0.3954, 0.2391, 0.9412], ["Br", "2i", 0.1307, 0.7502, 0.8339], ["Br", "2i", 0.3733, 0.0405, 0.2816], ["Br", "2i", 0.3977, 0.5298, 0.2536]], "relaxed_in": "r²SCAN+rVV10", "starting_structure": "a measured one from the Crystallography Open Database"}, "values": {"band_gap_eV": 2.78, "gap_type": "between opposite spins", "valence_top_at": "zone-boundary point k = (0, 0.5, −0.5)", "conduction_bottom_at": "zone-boundary point k = (0, 0, 0.5)", "least_direct_gap_eV": 2.99, "least_direct_gap_at": "zone-boundary point k = (0, 0.5, 0)", "sizes_of_the_largest_moments_within_atomic_spheres_μB": {"Cu": 0.61}}, "ground_state": {"method": "r²SCAN+rVV10", "program": "dft", "energy_above_hull_meV_per_atom": 269, "band_gap_eV": 1.23, "magnetic_order": "ferromagnetic", "kind_of_order_is_decided_in_this_method": false}, "notes_on_the_results": {"notes": ["The valence top is in the majority spin, and the conduction bottom in the other.", "The remaining notes are on the crystal's structure and ground state.", "The magnetic order is undecided, since the lowest states are too close to rank with confidence."]}, "run_times": {"this_property": ["HSE06 single point with band energies (25 atoms, 24 k-points, bands at 7 k-points, spin-polarised): 60 s on 16 vCPUs (AMD EPYC)."]}}